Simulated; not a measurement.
{"formula": "HfTiMoAl", "space_group": "F-43m", "property": "relaxed structure and formation energy", "method": {"name": "r²SCAN", "program": "dft", "known_error": "On alloys and other crystals with few anions or none in our tests, it missed measured formation enthalpies by 0.05 eV per atom and volumes by 1.5% on average. Its competing phases and elements may have used any of our builds. Put on one zero, their energies agreed within 0.13 meV per atom in nine of ten, but about one magnetic run in fifty ended in another state."}, "notes": ["A learned potential took the relaxation's first steps, and DFT finished it. No distortion of lower symmetry was looked for, except any that an order of spins or orbitals brings, so the crystal may be unstable against one.", "The values with spin–orbit coupling rest on a further run, with no atom moved. All the others leave it out.", "The hull is built from a list of measured and predicted phases of these elements, in the same method. Most of those were relaxed by a learned potential and then loosely by DFT, which in a few left the potential's cell as it was.", "In our tests the cohesive energies of 22 transition metals missed by 0.4 eV per atom on average, and a compound carries its elements' errors in proportion.", "The states at the Fermi level are averaged over about 0.1 eV.", "Our list of phases has no other structure of this formula, so none was compared."], "values": {"formation_energy_eV_per_atom": -0.282, "energy_above_hull_meV_per_atom": 59, "cohesive_energy_eV_per_atom": 5.35, "band_gap_eV": 0.0, "states_at_fermi_level_per_eV_per_atom": 0.66, "unenhanced_sommerfeld_coefficient_mJ_per_K2_per_mol_of_atoms": 1.54, "density_g_per_cm3": 8.41, "volume_Å3_per_atom": 17.24, "magnetic_order": "none", "formation_energy_with_spin_orbit_eV_per_atom": -0.285, "band_gap_with_spin_orbit_eV": 0.0, "states_at_fermi_level_with_spin_orbit_per_eV_per_atom": 0.64, "dimensions_of_bonding": 3, "is_polar": false, "nearest_neighbours_Å": {"Hf–Al": 2.82, "Hf–Mo": 2.82, "Ti–Mo": 2.82}, "neighbours": {"Hf": "4 Mo at 2.82 Å, 4 Al at 2.82 Å and 6 Ti at 3.25 Å", "Ti": "4 Mo at 2.82 Å, 4 Al at 2.82 Å and 6 Hf at 3.25 Å", "Mo": "4 Hf at 2.82 Å, 4 Ti at 2.82 Å and 6 Al at 3.25 Å", "Al": "4 Hf at 2.82 Å, 4 Ti at 2.82 Å and 6 Mo at 3.25 Å"}, "lowest_mixture_of_other_formulas": [{"formula": "Hf2MoAl", "space_group": "P4/mmm", "share_of_atoms": 0.5, "formation_energy_eV_per_atom": -0.323, "structure_is_from": "OQMD"}, {"formula": "Ti2MoAl", "space_group": "P4/mmm", "share_of_atoms": 0.5, "formation_energy_eV_per_atom": -0.36, "structure_is_from": "OQMD"}], "energy_above_that_mixture_meV_per_atom": 59}, "structure": {"cell": {"a": 6.509}, "sites": [["Hf", "4a", 0, 0, 0], ["Ti", "4b", 0.5, 0.5, 0.5], ["Mo", "4c", 0.25, 0.25, 0.25], ["Al", "4d", 0.75, 0.75, 0.75]], "relaxed_in": "r²SCAN", "before_relaxation": {"source": "a calculated one from the Alexandria database", "space_group": "F-43m", "cell": {"a": 6.527}, "sites": [["Hf", "4a", 0, 0, 0], ["Ti", "4b", 0.5, 0.5, 0.5], ["Mo", "4c", 0.25, 0.25, 0.25], ["Al", "4d", 0.75, 0.75, 0.75]]}}, "notes_on_the_results": {"notes": ["The formation energy is relative to hcp Hf, ω-Ti (lower in r²SCAN than its usual form), bcc Mo and fcc Al.", "No lower state came from starting with parallel or opposed spins."]}, "run_times": {"relaxation_and_ground_state": ["The learned potential PET-MAD, first guess at the structure, which DFT may not use (4 atoms): 11 s on 4 vCPUs (AMD EPYC).", "r²SCAN single point, 12 runs: from 6 s (4 atoms, 5×5×5 k-mesh, spin-polarised) to 34 s (8 atoms, 256 k-points, spin-polarised, light settings) on 4 vCPUs (Intel Xeon), summing to 2.7 min.", "r²SCAN relaxation, 2 runs (4 atoms, 4 steps): 8 s (8×8×8 k-mesh) and 22 s (15×15×15 k-mesh) on 4 vCPUs (Intel Xeon).", "r²SCAN single point with band energies (4 atoms, 9×9×9 k-mesh, bands at 108 k-points): 17 s on 4 vCPUs (Intel Xeon).", "r²SCAN single point with density of states (4 atoms, 2,000 k-points): 12 s on 4 vCPUs (Intel Xeon).", "r²SCAN+SOC single point with density of states (4 atoms, 2,000 k-points): 8 s on 16 vCPUs (Intel Xeon).", "Together these used 18 vCPU-minutes."]}}